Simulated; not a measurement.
{"formula": "YP5O14", "space_group": "C2/c", "property": "point defect", "of": {"defect": "V on Y's site", "site": ["Y", "4e", 0, 0.4684, 0.25]}, "method": {"name": "r²SCAN supercell at one k-point, searched from several starting structures in PBEsol, corrected for its size, and set against HSE06's band edges", "program": "VASP 6.6.1, with our DFT code for the band edges and the permittivity, and pydefect 0.10.1 for the correction", "known_error": "Twenty-nine levels of Ti to Cu, nearly all in tetrahedral semiconductors, were 0.2 eV from measured ones on average, but both in gaps of over 3.5 eV were 0.8 too high; formation energies were 0.5 eV off for Schottky and Frenkel pairs, nearly all in halides, and a like calculation of neutral oxygen vacancies was 0.8 eV off."}, "notes": ["Only the nearest neighbours are listed, so longer bonds may be left out.", "The remaining notes are on the crystal's structure and ground state.", "The gap in r²SCAN is typically 20 to 30% too narrow, by our tests."], "caution": "Some of these results are doubtful; see the notes after them.", "values": {"stable_charges": null, "transition_levels": null, "formation_energy_with_fermi_level_at_valence_band_top_eV": null, "formation_energy_with_fermi_level_in_mid_gap_eV": null}, "structure": {"cell": {"a": 12.919, "b": 12.791, "c": 12.467, "beta": 91.43}, "sites": [["Y", "4e", 0, 0.0201, 0.25], ["Y", "4e", 0, 0.4684, 0.25], ["P", "8f", 0.0239, 0.3486, 0.5336], ["P", "8f", 0.146, 0.034, 0.9996], ["P", "8f", 0.1488, 0.1683, 0.6029], ["P", "8f", 0.1779, 0.2483, 0.2605], ["P", "8f", 0.1823, 0.3632, 0.8906], ["O", "8f", 0.0239, 0.3983, 0.4273], ["O", "8f", 0.0602, 0.4028, 0.6327], ["O", "8f", 0.0769, 0.0655, 0.087], ["O", "8f", 0.0855, 0.2393, 0.5223], ["O", "8f", 0.0899, 0.1287, 0.693], ["O", "8f", 0.0918, 0.3019, 0.9437], ["O", "8f", 0.113, 0.038, 0.8863], ["O", "8f", 0.1161, 0.1549, 0.2844], ["O", "8f", 0.1291, 0.3491, 0.2322], ["O", "8f", 0.1527, 0.4516, 0.8219], ["O", "8f", 0.1935, 0.0822, 0.5273], ["O", "8f", 0.2419, 0.2731, 0.8348], ["O", "8f", 0.2441, 0.2375, 0.636], ["O", "8f", 0.2496, 0.3966, 0.9916]], "relaxed_in": "r²SCAN", "starting_structure": "a calculated one from the Materials Project"}, "ground_state": {"method": "r²SCAN", "program": "our DFT code", "energy_above_hull_meV_per_atom": 0, "magnetic_order": "none"}, "notes_on_the_results": {"notes": ["Charges from +3 to −4 were calculated, in a supercell of 80 atoms whose images lie 9.1 Å apart. There, at one mean-value k-point, away from Γ, VASP relaxed 45 defect structures with PBEsol, and then, with r²SCAN, the best at each charge that the defect held. A relaxation stops, often at its first step in the second functional, once it is predicted to gain under 4 meV more in the first or 8 meV in the second, and that gain is counted. One that runs out of steps may have up to 50 meV left. The size correction (after Kumagai and Oba) uses a static permittivity of 5.6 to 6.1 by axis. Of two sites it is on the one that is lowest at a charge of +2, by 0.42 eV in PBEsol. Its other charges were started only there, and on another site its levels may differ.", "The band edges are HSE06's, by our DFT code, 7.5 eV apart. Aligned by the mean electrostatic potential, HSE06's valence-band top lies 0.85 eV below r²SCAN's, and its conduction-band bottom 0.41 eV above r²SCAN's, whose gap is 6.24 eV with the supercell's settings. Unless it is said below, a deep level stays put while those edges move, so its depth changes by that edge's shift.", "The defect's levels aren't settled, since at a charge of −2, −3 and −4 the whole cell rearranged. Started from the same rearrangement, the perfect supercell gains nothing that matters in PBEsol, so the rearrangement is the defect's own, and reaches too far for this cell.", "The study goes on without counting those runs of the defect, so none of the numbers below is settled. That leaves no calculated state at a charge of −4, though one there may be stable. It may lie far lower, so any formation energy below may be far too high, and any charge beyond those that were calculated is a guess. As the Fermi level rises through the gap, the defect's charge goes from +2 to +1, then 0, then −1, then −3. (+2/+1) lies 0.25 eV above the valence-band top and 7.24 eV below the conduction-band bottom. (+1/0) lies 1.68 eV above the valence-band top and 5.81 eV below the conduction-band bottom. (0/−1) lies 4.40 eV above the valence-band top and 3.09 eV below the conduction-band bottom. (−1/−3) lies 6.36 eV above the valence-band top and 1.13 eV below the conduction-band bottom. It takes more than one electron at once (negative U), and there the charge −2 lies 1.64 eV higher.", "At a charge of +2, it has 6 O at 1.85 to 2.26 Å, where Y had 8 O at 2.28 to 2.40 Å (of which 2 O are now 2.98 to 3.14 Å away), and lies 0.5 Å off the site, and 3 O atoms have moved 0.9 to 1.0 Å off their sites. At a charge of +1, with one unpaired electron and 89% of the atoms' spin on one V, it has 6 O at 1.87 to 2.16 Å, where Y had 8 O at 2.28 to 2.40 Å (of which 2 O are now 3.00 to 3.13 Å away), and lies 0.5 Å off the site, and 3 O atoms have moved 0.7 to 0.8 Å off their sites. At a charge of 0, with two unpaired electrons and 98% of the atoms' spin on one V, it has 6 O at 1.99 to 2.21 Å, where Y had 8 O at 2.28 to 2.40 Å (of which 2 O are now 2.90 to 2.99 Å away), and lies 0.4 Å off the site. At a charge of −1, with three unpaired electrons and 98% of the atoms' spin on one V, it has 6 O at 2.12 to 2.28 Å, where Y had 8 O at 2.28 to 2.40 Å (of which 2 O are now 2.94 to 2.98 Å away), and lies 0.4 Å off the site. At a charge of −3, with one unpaired electron and 95% of the atoms' spin on one V, it has 6 O at 2.05 to 2.28 Å, where Y had 8 O at 2.28 to 2.40 Å (of which 2 O are now 3.12 Å away), and lies 0.6 Å off the site, and 3 O atoms have moved 0.8 to 1.0 Å off their sites.", "Formation energy, not settled: 1.74 eV with the Fermi level in mid-gap (−0.20 eV at the valence-band top and −3.61 eV at the conduction-band bottom), under the conditions of growth that favour the defect most, with chemical potentials, counted from the elements at 0 K, of −4.53 eV for V and −9.29 eV for Y, in equilibrium with solid P₂O₅ from the Materials Project and solid VP₃O₉ from the Materials Project. Where the energy is below zero, the defect would form until it had moved the Fermi level.", "At a charge of −1 the defect can capture a hole from the valence-band top, which frees 4.40 eV. Its luminescence isn't settled, since its levels aren't, so these numbers are only for information. The atoms then move, by 2.9 amu^½ Å in mass-weighted distance, and give 0.98 eV to phonons, so the emission peaks at 3.42 eV. Of that relaxation, 0.40 eV is the correction for the cell's size, mostly for the ions' polarisation beyond it. The motion and its forces are only those within the cell. By the forces that set off that motion, the phonons' mean energy is 94 meV, and so the Huang–Rhys factor is 10. That makes the band 0.72 eV wide at half its height in the cold, and 0.74 eV at 300 K. The two states' parabolas cross 3.0 eV up, which is the classical barrier to capture without light. Any error in HSE06's gap passes into these energies.", "At a charge of −2, −3 and −4 at least one starting structure didn't settle, or rearranged the whole cell, and is left out. Where V has a partly filled d or f shell, its levels are less sure, since r²SCAN misplaces such a shell. That near the valence-band top, and at so high a charge, (+2/+1) may not lie in the gap at all, given the error of the correction for the cell's size.", "These further numbers aren't settled. States at a charge of −2, −3 and −4 aren't counted, since the whole cell rearranged. If they are counted, then by r²SCAN's own states, at +2, +1, 0, −1, −2, −3 and −4, (−1/−3) lies 1.75 eV below the conduction-band bottom, the uncounted state at a charge of −2 misses being stable by 0.40 eV and the uncounted state at a charge of −4 misses being stable by 0.39 eV."]}, "run_times": {"this_property": ["Our DFT code, r²SCAN single point (80 atoms, 12 k-points): 15 s on 16 vCPUs (AMD EPYC).", "Our DFT code, HSE06 single point with band energies (80 atoms, 9 k-points, bands at 1 k-point): 5.8 min on 32 vCPUs (AMD EPYC).", "Our DFT code, r²SCAN single point with band energies (80 atoms, 30 k-points, bands at 4 k-points): 22 s on 16 vCPUs (AMD EPYC).", "Our DFT code, r²SCAN DFPT Γ-point phonons, permittivity and Born charges with their ground state (80 atoms, 12 k-points, further k-points of its own for the field's response): 7.9 min on 16 vCPUs (AMD EPYC).", "pydefect, finite-size charge corrections, 48 runs: 2 to 3 s each on 4 vCPUs, summing to 1.7 min.", "Its runs, timed or not, include those on the perfect crystal, and any on an element, but not those behind its hull of competing phases."]}}